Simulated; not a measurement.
{"formula": "CaB5O8(OH)·H2O", "space_group": "P2_1/c", "property": "a calculation that gave no result", "of": {"calculation": "the study of a defect", "settings": {"put": "vacancy", "on": "Ca", "light": true}}, "method": {"name": "the study of a defect, for the crystal as relaxed in r²SCAN+rVV10", "program": "VASP 6.6.1"}, "notes": ["The remaining notes are on the crystal's structure and ground state.", "The gap in r²SCAN+rVV10 is typically 20 to 30% too narrow, by our tests."], "structure": {"cell": {"a": 6.511, "b": 19.355, "c": 6.513, "beta": 119.4}, "sites": [["Ca", "4e", 0.1813, 0.1933, 0.0414], ["H", "4e", 0.1213, 0.0391, -0.0542], ["H", "4e", 0.1764, 0.5426, 0.093], ["H", "4e", 0.374, 0.0519, 0.1571], ["B", "4e", 0.0872, 0.155, 0.551], ["B", "4e", 0.2222, 0.6841, 0.3487], ["B", "4e", 0.3229, 0.6716, 0.0417], ["B", "4e", 0.3239, 0.0491, 0.6478], ["B", "4e", 0.4866, 0.6599, 0.7685], ["O", "4e", 0.0099, 0.1912, 0.3204], ["O", "4e", 0.0921, 0.6659, 0.8764], ["O", "4e", 0.1082, 0.0813, 0.5249], ["O", "4e", 0.2149, 0.0718, 0.0677], ["O", "4e", 0.2724, 0.6905, 0.5745], ["O", "4e", 0.3, 0.1884, 0.7257], ["O", "4e", 0.3337, 0.5217, 0.1632], ["O", "4e", 0.3902, 0.6721, 0.282], ["O", "4e", 0.4733, 0.5855, 0.7393], ["O", "4e", 0.5023, 0.6781, 0.9968]], "relaxed_in": "r²SCAN+rVV10", "starting_structure": "a measured one from the Crystallography Open Database"}, "ground_state": {"method": "r²SCAN+rVV10", "program": "our DFT code", "energy_above_hull_meV_per_atom": 8, "magnetic_order": "none"}, "notes_on_the_results": {"notes": ["It was stopped before it finished."]}, "run_times": {"this_calculation": ["Our DFT code, r²SCAN single point, 2 runs (76 atoms): 13 s (12 k-points) and 36 s (72 k-points) on 16 vCPUs (AMD EPYC).", "Our DFT code, r²SCAN single point with band energies, 4 runs (76 atoms): from 15 s (12 k-points, bands at 10 k-points) to 41 s (12 k-points, bands at 54 k-points) on 16 vCPUs (AMD EPYC), summing to 97 s.", "Our DFT code, HSE06 single point with band energies (76 atoms, 9 k-points, bands at 1 k-point): 2.4 min on 32 vCPUs (AMD EPYC).", "Our DFT code, r²SCAN DFPT Γ-point phonons, permittivity and Born charges with their ground state (76 atoms, 12 k-points, further k-points of its own for the field's response): 4.3 min on 16 vCPUs (AMD EPYC).", "pydefect, finite-size charge corrections, 17 runs: 2 to 6 s each on 4 vCPUs, summing to 54 s."]}}